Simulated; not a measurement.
{"formula": "Ca3MgMnO6", "space_group": "R-3c", "property": "a calculation that gave no result", "of": {"calculation": "magnetocrystalline anisotropy", "settings": {"functional": "r2SCAN", "self-consistent": false}}, "method": {"name": "magnetocrystalline anisotropy, for the crystal as relaxed in r²SCAN+U (U = 1.7 eV on Mn)", "program": "dft"}, "notes": ["The remaining notes are on the crystal's structure and ground state.", "In our tests on oxides, the gap in r²SCAN with a U missed measured ones by 0.5 eV on average, and was about as often too wide as too narrow.", "r²SCAN+U can choose the wrong magnetic order, or give one to a crystal that really has none."], "structure": {"cell": {"a": 9.13, "c": 10.518}, "sites": [["Ca", "18e", 0.3632, 0, 0.25], ["Mg", "6a", 0, 0, 0.25], ["Mn", "6b", 0, 0, 0], ["O", "36f", 0.025, 0.1774, 0.3905]], "relaxed_in": "r²SCAN+U (U = 1.7 eV on Mn)", "starting_structure": "a guess, made by putting other elements into another crystal's structure, and relaxing or resizing it with learned potentials"}, "ground_state": {"method": "r²SCAN+U", "program": "dft", "energy_above_hull_meV_per_atom": 0, "magnetic_order": "antiferromagnetic"}, "notes_on_the_results": {"notes": ["The anisotropy is not settled, since the spins' response to spin–orbit coupling comes out unstable in second variation. Self-consistent runs, which don't need that response, weren't made. An unstable response may be the method's fault, or the calculated collinear order may be no minimum."]}, "run_times": {"this_calculation": ["r²SCAN single point with force-theorem magnetic anisotropy, stopped by an error, 3 runs (22 atoms, 54 k-points, spin-polarised): 26 to 35 s each on 16 vCPUs (AMD EPYC), summing to 89 s.", "r²SCAN single point (22 atoms, 54 k-points, spin-polarised): 30 s on 4 vCPUs (AMD EPYC).", "pymatgen, Ewald sums of magnetic dipoles: 1 s on 4 vCPUs (AMD EPYC).", "Together these used 26 vCPU-minutes."]}}